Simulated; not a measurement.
{"formula": "Hf3O3N2", "space_group": "Cm", "property": "relaxed structure and formation energy", "method": {"name": "r²SCAN", "program": "dft", "known_error": "On oxides and halides in our tests, it missed measured formation enthalpies by 0.07 eV per atom and volumes by 1% on average. Its competing phases and elements may have used one too. Put on one zero, their energies agreed within 0.13 meV per atom in nine of ten, but about one magnetic run in fifty ended in another state."}, "notes": ["A learned potential took the relaxation's first steps, and DFT finished it. No distortion of lower symmetry was looked for, except any that an order of spins or orbitals brings, so the crystal may be unstable against one.", "The values with spin–orbit coupling rest on a further run, with no atom moved. All the others leave it out.", "The hull is built from a list of measured and predicted phases of these elements, in the same method. Most of those were relaxed by a learned potential and then loosely by DFT, which in a few left the potential's cell as it was.", "In our tests the cohesive energies of 22 transition metals missed by 0.4 eV per atom on average, and a compound carries its elements' errors in proportion.", "A label such as Hf1 counts that element's sites, in the structure's order.", "The formation energy is relative to hcp Hf, O₂ molecules and N₂ molecules.", "The relaxed crystal is itself among the listed phases, one from the Materials Project.", "The gap in r²SCAN is typically 20 to 30% too narrow, by our tests."], "structure": {"cell": {"a": 10.465, "b": 4.037, "c": 10.541, "beta": 90.37}, "sites": [["Hf", "2a", 0, 0, 0], ["Hf", "2a", 0.0023, 0, 0.378], ["Hf", "2a", 0.0527, 0, 0.6809], ["Hf", "2a", 0.6686, 0, 0.1891], ["Hf", "2a", 0.7135, 0, 0.5004], ["Hf", "2a", 0.7164, 0, 0.8716], ["O", "2a", 0.1076, 0, 0.1846], ["O", "2a", 0.1689, 0, 0.866], ["O", "2a", 0.8147, 0, 0.3211], ["O", "2a", 0.8191, 0, 0.0563], ["O", "2a", 0.9043, 0, 0.5531], ["O", "2a", 0.9083, 0, 0.8248], ["N", "2a", 0.1591, 0, 0.5114], ["N", "2a", 0.5565, 0, 0.3553], ["N", "2a", 0.5621, 0, 0.0102], ["N", "2a", 0.6225, 0, 0.6931]], "relaxed_in": "r²SCAN", "before_relaxation": {"source": "a calculated one from the Alexandria database", "space_group": "Cm", "cell": {"a": 10.504, "b": 4.05, "c": 10.574, "beta": 90.38}, "sites": [["Hf", "2a", 0, 0, 0], ["Hf", "2a", 0.0025, 0, 0.3788], ["Hf", "2a", 0.0528, 0, 0.6813], ["Hf", "2a", 0.6686, 0, 0.1895], ["Hf", "2a", 0.7133, 0, 0.5006], ["Hf", "2a", 0.7161, 0, 0.8721], ["O", "2a", 0.1076, 0, 0.1849], ["O", "2a", 0.169, 0, 0.8661], ["O", "2a", 0.8149, 0, 0.3214], ["O", "2a", 0.8192, 0, 0.0567], ["O", "2a", 0.9044, 0, 0.5534], ["O", "2a", 0.9082, 0, 0.8252], ["N", "2a", 0.1591, 0, 0.5119], ["N", "2a", 0.557, 0, 0.356], ["N", "2a", 0.5623, 0, 0.0105], ["N", "2a", 0.6227, 0, 0.6932]]}}, "values": {"formation_energy_eV_per_atom": -2.968, "energy_above_hull_meV_per_atom": 20, "cohesive_energy_eV_per_atom": 7.62, "band_gap_eV": 3.59, "gap_is_direct": false, "least_direct_gap_eV": 3.8, "density_g_per_cm3": 9.12, "volume_Å3_per_atom": 13.92, "magnetic_order": "none", "formation_energy_with_spin_orbit_eV_per_atom": -2.964, "band_gap_with_spin_orbit_eV": 3.56, "least_direct_gap_with_spin_orbit_eV": 3.75, "dimensions_of_bonding": 3, "is_polar": true, "nearest_neighbours_Å": {"Hf–O": 1.99, "Hf–N": 2.1}, "neighbours": {"Hf1": "4 O at 1.99 to 2.27 Å and 2 N at 2.12 Å", "Hf2 and Hf3": "3 O at 2.05 to 2.32 Å and 3 N at 2.11 to 2.15 Å", "Hf4 and Hf6": "4 O at 2.06 to 2.22 Å and 2 N at 2.11 to 2.18 Å", "Hf5": "2 O at 2.07 and 2.17 Å and 4 N (2 at 2.10, 1 at 2.24 and 1 at 2.25 Å)", "O1 and O2": "4 Hf at 2.08 to 2.32 Å", "O3, O4 and O6": "3 Hf at 1.99 to 2.22 Å", "O5": "3 Hf (1 at 2.05, 1 at 2.07 and 1 at 2.12 Å)", "N1": "4 Hf (2 at 2.10, 1 at 2.11 and 1 at 2.15 Å)", "N2, N3 and N4": "4 Hf at 2.11 to 2.25 Å"}, "shortest_distances_of_other_pairs_Å": {"Hf–Hf": 3.23}, "lowest_mixture_of_other_formulas": [{"formula": "Hf2ON2", "space_group": "P1", "share_of_atoms": 0.625, "formation_energy_eV_per_atom": -2.47, "structure_is_from": "the Materials Project"}, {"formula": "HfO2", "space_group": "P2_1/c", "share_of_atoms": 0.375, "formation_energy_eV_per_atom": -3.802, "structure_is_from": "the Materials Project"}], "energy_above_that_mixture_meV_per_atom": 1}, "notes_on_the_results": {"notes": ["Through their 4 O and 2 N, Hf1, Hf4 and Hf6 each share edges with 6 Hf, and corners with 4 Hf (Hf–O/N–Hf 122 to 156°). Through their 3 O and 3 N, Hf2 and Hf3 each share edges with 6 Hf, and corners with 4 Hf (Hf–O/N–Hf 122 to 155°). Through its 2 O and 4 N, Hf5 shares edges with 6 Hf, and corners with 4 Hf (Hf–N/O–Hf 127 to 154°).", "The crystal lies 20 meV per atom above another structure of this formula, one from our own calculations in space group Cmc2_1. That structure has a formation energy of −2.988 eV per atom and 13.9 Å³ per atom, and is listed with 16 atoms in its primitive cell. On its own mesh of k-points, that structure's gap is 3.7 eV in r²SCAN.", "No moments survive from a start with parallel spins.", "The band gap is indirect, from a point near k = (0.01, 0.19, −0.45) to the zone-boundary point k = (1, 0, 0). The least direct gap lies at a point near k = (0.58, 0, 0.06). Here k is in the reciprocal axes of the conventional cell."]}, "run_times": {"relaxation_and_ground_state": ["The learned potential PET-MAD, first guess at the structure, which DFT may not use (16 atoms): 19 s on 4 vCPUs (AMD EPYC).", "r²SCAN single point, 2 runs (16 atoms): 11 s (24 k-points) and 34 s (48 k-points, spin-polarised) on 4 vCPUs (AMD EPYC).", "r²SCAN single point (16 atoms, 180 k-points): 15 s on 16 vCPUs (AMD EPYC).", "r²SCAN relaxation (16 atoms, 48 k-points, 5 steps): 12 s on 16 vCPUs (AMD EPYC).", "r²SCAN single point with band energies (16 atoms, 48 k-points, bands at 93 k-points): 19 s on 16 vCPUs (AMD EPYC).", "r²SCAN single point with band energies, 2 runs (16 atoms, 48 k-points): 20 s (bands at 15 k-points) and 28 s (bands at 31 k-points) on 4 vCPUs (AMD EPYC).", "r²SCAN+SOC single point with band energies (16 atoms, 24 k-points, bands at 12 k-points): 28 s on 16 vCPUs (AMD EPYC).", "Together these used 27 vCPU-minutes."]}}